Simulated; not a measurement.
{"formula": "Y2Mo3Si4", "space_group": "P2_1/c", "property": "plasma frequency and Fermi velocity", "method": {"name": "r²SCAN", "program": "The DFT code and BoltzTraP2 26.3.1", "known_error": "In our tests on 28 metals, its plasma frequencies missed the measured ones by 13% in the median and were mostly too high, most of all in the magnets Fe and FeSn, at 1.7 and 2.6 times the measured."}, "notes": ["BoltzTraP2 interpolated the bands from 1469 irreducible k-points. The sums over the Fermi surface are at 300 K, without spin–orbit coupling. The plasma frequency is Drude's, unscreened. All electrons are taken to have one mean free path λ, which isn't calculated. Correlations that make electrons heavier are left out.", "The remaining notes are on the crystal's structure and ground state.", "A real form can lie above another if it is made at high pressure or temperature. DFT can also misrank two forms, as r²SCAN puts rutile above anatase, and hcp Co above bcc."], "caution": "Some of these results are doubtful; see the notes after them.", "values": {"plasma_frequency_eV": 1.47, "rms_fermi_velocity_1e5_m_per_s": 2.16, "resistivity_times_mean_free_path_1e-16_ohm_m2": 54.9, "lowest_plasma_frequency_eV": 1.37, "highest_plasma_frequency_eV": 1.56, "resistivity_times_mean_free_path_along_best_axis_1e-16_ohm_m2": 49.2, "resistivity_times_mean_free_path_along_worst_axis_1e-16_ohm_m2": 61.6}, "structure": {"cell": {"a": 6.849, "b": 6.913, "c": 6.736, "beta": 108.86}, "sites": [["Y", "4e", 0.3087, 0.17, 0.4373], ["Mo", "2a", 0, 0, 0], ["Mo", "4e", 0.2497, 0.6624, 0.2512], ["Si", "4e", 0.0056, 0.6313, 0.8726], ["Si", "4e", 0.4093, 0.5454, 0.6307]], "relaxed_in": "r²SCAN", "starting_structure": "a calculated one from the Materials Project"}, "ground_state": {"method": "r²SCAN", "program": "dft", "energy_above_hull_meV_per_atom": 7, "magnetic_order": "none"}, "notes_on_the_results": {"notes": ["The plasma frequency is 1.56 eV along b, 1.47 at 26° from the normal to the ab plane and 1.37 at 26° from a, with a root mean square of 1.47.", "The resistivity times λ is 49.2 × 10⁻¹⁶ Ω m² along b, 55.2 at 27° from the normal to the ab plane and 61.6 at 27° from a, with a harmonic mean of 54.9.", "These figures aren't quite converged: between the two densest k-meshes that were used, the lowest, the middle and the highest plasma frequency differ by 0.03, 0.10 and 0.04 eV, and their root mean square by 4%.", "The remaining notes are on the crystal's structure and ground state.", "The crystal lies 7 meV per atom above another structure of this formula, one built by analogy with a form of Lu₂Mo₃Si₄, in space group Pnma."]}, "run_times": {"this_property": ["r²SCAN single point with band energies, 8 runs (18 atoms, 150 k-points): from 22 s (bands at 75 k-points) to 94 s (bands at 734 k-points) on 16 vCPUs, summing to 6.0 min.", "BoltzTraP2, band interpolation and Boltzmann transport, 4 runs (18 atoms, 6 bands): from 2 s (75 irreducible k-points) to 9 s (1,469 irreducible k-points) on 4 vCPUs (Intel Xeon), summing to 16 s.", "Together these used 97 vCPU-minutes."]}}